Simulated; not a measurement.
{"title": "Further dissociation, on bare Pt(111): first ZnEt₂ dissociates at its bond to Et; and in this step the fragment gives Et to the face", "sort": "further dissociation", "process": "Steps of this sort occur in chemical vapour and atomic layer deposition. These molecules and this surface are one of many combinations that were calculated for comparison, and need not be a working process.", "equation": "ZnEt* → Zn* + Et*", "notation": "A star marks what is bound to the surface. Et is ethyl.", "surface": "bare Pt(111), carrying the product of ZnEt₂ → ZnEt* + Et*. Its Zn atom is bonded to three Pt of the face's own", "molecules": ["ZnEt₂, diethylzinc (DEZ)"], "series": [{"series": "on several surfaces: first ZnEt₂ dissociates at its bond to Et; and in this step the fragment gives Et to the face", "what_changes": "the surface", "here": "bare Pt(111)"}, {"series": "on bare Pt(111): ZnEt₂ loses one Et after another, the first as it arrives from the gas", "what_changes": "the number of ligands already lost", "here": 1}], "method": {"slab": "The slab was cut from the bulk crystal, with 4 atomic layers. The lowest 2 are held at the bulk's places. The cell has r²SCAN+rVV10's own lattice constants. For this record DFT relaxed all but the 32 held atoms of the slab's 79 (Pt₆₄ZnC₄H₁₀), in a periodic cell of 11.10 by 11.10 Å at 120° (1.07 nm²) that is 25 Å high.", "dft": "Plane-wave PAW DFT in our DFT code, with a cutoff of 570 eV (around which the plane waves fade out), a 3×3 mesh of k-points centred on Γ, Gaussian smearing of 0.2 eV and a dipole correction. Structures were converged on r²SCAN+rVV10's own forces, to 0.03 eV/Å unless a doubt says otherwise, by our optimiser, in which a learned potential only chooses the next point. Each energy is then a single point with a search for lower electronic states, magnetic ones included. The values in rev-vdW-DF2 and RPBE are such single points on r²SCAN+rVV10's structures, and not those methods' own minima or saddles. RPBE has no dispersion term, so can put a state that dispersion binds, as it does a large adsorbed molecule, far too high.", "search": "Paths were searched with the potential PET-MAD (PET-MAD-S 1.6, learned from r²SCAN without spin), with D3(BJ) added. From 3 choices of reacting atoms it relaxed 211 poses with the bonds half made, tried to climb from 23 of them to saddles, and drove the bonds from 20 other starts, and found 20 paths, repeats included. A second learned potential made 135 further searches for saddles. The path that is given began as the second potential's proposal. 3 of the lowest paths were then tried in DFT. The record gives one that runs downhill from the gas if there is one, and otherwise the lowest, preferring those without side reactions. Each saddle has a negative curvature in DFT, and was followed down on both sides. A lower path, or another reaction altogether, may exist.", "zero_point_terms": "They are harmonic, from the vibrations of 11 atoms at and around the reacting bonds, with all the others held. Each is for r²SCAN+rVV10's own states, and needn't suit a method whose value is between others.", "warnings": "The optimiser's points go through the program's interface for dynamics, which can warn of a trajectory's energy whenever the search jumps to an unrelated structure. A real change of electronic state at a given structure shows against its single point, and is then listed as a doubt."}, "known_errors": ["This sort of step hasn't been checked against measurements. Where 17 of our saddles' energies from the gas were set against experiments, mostly for small molecules on silicon and metals, r²SCAN+rVV10 was off by 0.38 eV on average (70% of their mean size), and too low in 16. On the same structures the error was 0.30 eV (55%) in rev-vdW-DF2, 0.28 eV (51%) in RPBE.", "In 97 random steps of this kind, searched with one potential, a second search with twice the tries found a path more than 0.1 eV lower, or one with no barrier, in 16, where barriers averaged 0.9 eV. Three slower ones hadn't ended, and neither search can find a mechanism that wasn't among its routes.", "On our structures, mostly of non-metals, VASP's single points repeated 133 of r²SCAN+rVV10's barriers to 0.008 eV on average (1% of their mean size), and 159 reaction energies to 0.012 eV (1%). A finer k-mesh moved such values by under 0.01 eV on average (under 1%), and by 0.17 eV at most.", "Energies are electronic ones, extrapolated to no smearing, with no zero-point, thermal or entropy terms and no spin–orbit coupling. They hold for this slab and coverage, and the slab's size wasn't varied for this case."], "doubts": ["Some of these results are doubtful; see the notes after them."], "reacting_bonds": {"site_and_mechanism": "towards a Pt atom bonded to nine Pt and one Zn", "bonds_to_break": ["Zn65–C67"], "pairs_that_the_search_drew_together": ["C67–Pt56"]}, "outcome": "One saddle was found on the path.", "values": [{"quantity": "barrier", "definition": "The energy of the saddle less that of the surface before the step.", "eV": {"r²SCAN+rVV10": 0.63, "rev-vdW-DF2": 0.71, "RPBE": 1.05}, "agreement": "The slab's 2 methods with dispersion span 0.08 eV, or 13% of r²SCAN+rVV10's value.", "zero_point_term_to_add_eV": {"r²SCAN+rVV10": -0.04}}, {"quantity": "reverse barrier", "definition": "The energy of the saddle less that of the path's end.", "eV": {"r²SCAN+rVV10": 0.72, "rev-vdW-DF2": 0.77, "RPBE": 0.7}, "agreement": "The slab's 2 methods with dispersion span 0.05 eV, or 7% of r²SCAN+rVV10's value.", "zero_point_term_to_add_eV": {"r²SCAN+rVV10": -0.05}}, {"quantity": "reaction energy", "definition": "The energy of the path's end less that of the surface before the step. It's negative where the step releases energy. The product is the minimum in which this path ends, and may not be the lowest.", "eV": {"r²SCAN+rVV10": -0.09, "rev-vdW-DF2": -0.06, "RPBE": 0.35}, "agreement": "The slab's 2 methods with dispersion agree on the sign, and span 0.03 eV. RPBE, without dispersion, has the opposite sign to r²SCAN+rVV10.", "zero_point_term_to_add_eV": {"r²SCAN+rVV10": 0.01}}], "rate_constants": {"about": "log₁₀ of rates in s⁻¹ over one saddle at one site, by harmonic transition-state theory. Each takes its method's energies, and r²SCAN+rVV10's quantum vibrations of the atoms that the zero-point terms cover, with those under 50 cm⁻¹ raised to that. The spread is that of the methods with dispersion. It isn't the whole error, since tunnelling, other paths, anharmonic motion and the other atoms' entropy are left out. None is given where a barrier is too low for the theory, or from a molecule that the method binds by under 3kT. They haven't been checked against measurements, and aren't rates of growth or etching.", "tables": [{"of": "From the surface before the step over the saddle.", "rates": [{"celsius": 100, "log10_per_second": {"r²SCAN+rVV10": 4.0, "rev-vdW-DF2": 3.0, "RPBE": -1.6}, "spread_in_decades": 1.0}, {"celsius": 200, "log10_per_second": {"r²SCAN+rVV10": 5.7, "rev-vdW-DF2": 4.9, "RPBE": 1.3}, "spread_in_decades": 0.8}, {"celsius": 300, "log10_per_second": {"r²SCAN+rVV10": 6.8, "rev-vdW-DF2": 6.2, "RPBE": 3.2}, "spread_in_decades": 0.6}, {"celsius": 400, "log10_per_second": {"r²SCAN+rVV10": 7.6, "rev-vdW-DF2": 7.1, "RPBE": 4.5}, "spread_in_decades": 0.5}]}, {"of": "Backwards from the path's end over the saddle.", "rates": [{"celsius": 100, "log10_per_second": {"r²SCAN+rVV10": 3.6, "rev-vdW-DF2": 2.9, "RPBE": 3.9}, "spread_in_decades": 0.7}, {"celsius": 200, "log10_per_second": {"r²SCAN+rVV10": 5.6, "rev-vdW-DF2": 5.0, "RPBE": 5.8}, "spread_in_decades": 0.6}, {"celsius": 300, "log10_per_second": {"r²SCAN+rVV10": 6.8, "rev-vdW-DF2": 6.4, "RPBE": 7.1}, "spread_in_decades": 0.4}, {"celsius": 400, "log10_per_second": {"r²SCAN+rVV10": 7.8, "rev-vdW-DF2": 7.4, "RPBE": 7.9}, "spread_in_decades": 0.4}]}]}, "notes": ["A separate search over sites and conformers found no product of this equation alone that lies more than 0.05 eV below this path's."], "states": {"about": "All of these are r²SCAN+rVV10's, unless a key names another method. An atom's number is its place in the cell, and a bonded neighbour is any atom within about 1.3 times the sum of the covalent radii, which at a saddle can be a mere contact. Energies count from the surface before the step, with any arriving gas far away. An imaginary wavenumber is from DFT's curvature along a direction that the optimiser's model gave, so its size is a lower limit. A d band's centre is taken from 10 eV below the Fermi level to 5 eV above. The dipole is the whole cell's, and is positive where its positive end is on top.", "in_order": [{"state": "the surface before the step", "is": "a minimum", "energy_eV": 0.0, "lengths_Å": {"Zn65–C67": 1.95, "C67–Pt56": 4.07}, "bonded_neighbours_Å": {"Pt56": "Zn65 2.58, 9 Pt at 2.76 to 2.82", "Zn65": "C67 1.95, Pt55 2.53, Pt60 2.58, Pt56 2.58", "C67": "H71 1.09, H72 1.09, C66 1.53, Zn65 1.95"}, "bader_charges_e": {"Pt56": -0.16, "Zn65": 0.71, "C67": -0.26}, "work_function_eV": 5.12, "d_band_centres_from_the_fermi_level_eV": {"Pt56": -2.59, "Zn65": -6.2}, "dipole_e_Å": 0.41}, {"state": "the path's start", "is": "a minimum", "energy_eV": 0.0, "lengths_Å": {"Zn65–C67": 1.95, "C67–Pt56": 4.09}}, {"state": "the saddle", "is": "a saddle", "energy_eV": 0.63, "lengths_Å": {"Zn65–C67": 2.08, "C67–Pt56": 2.56}, "imaginary_wavenumber_per_cm": 200, "bonded_neighbours_Å": {"Pt56": "Zn65 2.47, 9 Pt at 2.73 to 2.94", "Zn65": "C67 2.08, Pt55 2.45, Pt60 2.47, Pt56 2.47", "C67": "H71 1.09, H72 1.10, C66 1.52, Zn65 2.08"}, "bader_charges_e": {"Pt56": -0.04, "Zn65": 0.71, "C67": -0.29}, "work_function_eV": 4.55, "dipole_e_Å": 0.74}, {"state": "the path's end", "is": "a minimum", "energy_eV": -0.09, "lengths_Å": {"Zn65–C67": 3.55, "C67–Pt56": 2.07}, "bonded_neighbours_Å": {"Pt56": "C67 2.07, 9 Pt at 2.76 to 2.94", "Zn65": "Pt59 2.45, Pt60 2.49, Pt55 2.49", "C67": "H71 1.09, H72 1.09, C66 1.51, Pt56 2.07"}, "bader_charges_e": {"Pt56": 0.08, "Zn65": 0.53, "C67": -0.04}, "work_function_eV": 4.63, "dipole_e_Å": 0.69, "other_bonds_since_the_reactants": "Pt59–Zn65 formed, and Pt56–Zn65 parted"}]}, "structures": {"about": "Positions in Å of the reacting groups and the atoms that hold them, with the vacuum along +z. The slab is periodic in its plane, so two bonded atoms may be printed a cell apart. The minima and saddles are r²SCAN+rVV10's.", "the path's start": "Pt55 5.55 1.59 12.85; Pt56 4.14 4.02 12.81; Pt59 8.33 1.60 12.79; Pt60 6.96 4.02 12.81; Zn65 5.54 3.19 14.80; C66 6.08 5.35 16.55; C67 5.61 3.90 16.62; H71 4.60 3.81 17.04; H72 6.28 3.28 17.21", "the saddle": "Pt55 5.56 1.54 12.82; Pt56 4.06 4.07 12.90; Pt59 8.33 1.60 12.80; Pt60 6.99 4.03 12.83; Zn65 5.56 3.18 14.65; C66 4.48 5.50 16.07; C67 3.95 4.21 15.45; H71 2.93 4.31 15.09; H72 3.90 3.37 16.17", "the path's end": "Pt55 5.51 1.57 12.83; Pt56 4.14 4.02 13.02; Pt59 8.41 1.56 12.80; Pt60 6.95 4.06 12.84; Zn65 7.02 2.36 14.65; C66 4.58 5.23 15.77; C67 3.93 4.05 15.08; H71 2.86 4.02 15.26; H72 4.36 3.10 15.42"}, "notes_on_the_results": {"doubts": ["The program warned of the electronic state or energy of the surface before the step (unconfirmed nonmagnetic state).", "The program warned of the electronic state or energy of the path's start (unconfirmed nonmagnetic state).", "The program warned of the electronic state or energy of the saddle (unconfirmed nonmagnetic state).", "The program warned of the electronic state or energy of the path's end (unconfirmed nonmagnetic state)."]}, "run_times": ["search for the lowest product with the learned potential PET-MAD and D3(BJ), 2 runs (79 atoms): 319 to 488 s each on 16 vCPUs (AMD EPYC, Intel Xeon).", "first guesses at the step's saddles with the learned potential PET-MAD and D3(BJ), 2 runs (79 atoms): 278 to 356 s each on 16 vCPUs (AMD EPYC, Intel Xeon).", "relaxations with a learned potential, and not DFT, 2 runs (79 atoms): 11 to 51 s each on one shared H100.", "checks of the proposed structures with the learned potential PET-MAD and D3(BJ), 3 runs (79 atoms): 18 to 76 s each on 8 vCPUs (AMD EPYC, Intel Xeon).", "r²SCAN+rVV10 relaxation in our DFT code, with the learned potential PET-MAD choosing the steps, 11 runs (64 to 79 atoms): 84 to 1,029 s each on 16 vCPUs (AMD EPYC, Intel Xeon).", "r²SCAN+rVV10 single point in our DFT code, with a search for lower electronic states, 14 runs (64 to 79 atoms): 1,506 to 13,578 s each on 16 vCPUs (AMD EPYC, Intel Xeon).", "r²SCAN+rVV10 relaxation of a molecule in our DFT code, with the learned potential PET-MAD choosing the steps (15 atoms): 29 s on 8 vCPUs (AMD EPYC).", "r²SCAN+rVV10 single point of a molecule in our DFT code, with a search for lower electronic states (15 atoms): 47 s on 8 vCPUs (AMD EPYC).", "search for the step's paths with the learned potential PET-MAD and D3(BJ) (79 atoms): 2,691 s on 16 vCPUs (AMD EPYC).", "searches for saddles and their ends with a learned potential, and not DFT, 3 runs (79 atoms): 10 to 99 s each on one shared H100.", "turning groups about their bonds, with no energies: 3 s on 4 vCPUs (AMD EPYC).", "r²SCAN+rVV10 search for saddles and their ends in our DFT code, with the learned potential PET-MAD choosing the steps (79 atoms): 2,847 s on 16 vCPUs (AMD EPYC).", "rev-vdW-DF2 single point in our DFT code, with a search for lower electronic states (79 atoms): 527 s on 16 vCPUs (AMD EPYC).", "RPBE single point in our DFT code, with a search for lower electronic states (79 atoms): 618 s on 16 vCPUs (Intel Xeon).", "rev-vdW-DF2 single points on 2 structures in our DFT code, with a search for lower electronic states (79 atoms): 1,521 s on 16 vCPUs (Intel Xeon).", "RPBE single points on 2 structures in our DFT code, with a search for lower electronic states (79 atoms): 2,770 s on 16 vCPUs (Intel Xeon).", "r²SCAN+rVV10 force constants by finite differences in our DFT code, 3 runs (79 atoms): 2,457 to 5,732 s each on 16 vCPUs (Intel Xeon)."]}